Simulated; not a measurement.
{"formula": "ScGe", "space_group": "Cmcm", "property": "dilute substitutional solute", "of": {"solute": "P"}, "method": {"name": "r²SCAN supercell, relaxed in a fixed cell and corrected for its strain", "program": "dft", "known_error": "In pure non-magnetic metals, plain r²SCAN missed 22 measured heats of solution by 0.13 eV on average and up to 0.5, 32 changes of volume by 0.6 Å³ and up to 3.8, with transition metals' the worst, and 18 bindings with a vacancy by 0.07 eV and up to 0.2, and all three heats at saturation were 0.3 to 0.7 eV too high; no compound was checked."}, "notes": ["One atom of P took the place of one of Ge or Sc in a supercell of 48 atoms that repeats every 10.1 Å, and the atoms were relaxed in the fixed cell. Each of two unlike sites was calculated."], "structure": {"cell": {"a": 4.013, "b": 10.085, "c": 3.768}, "sites": [["Sc", "4c", 0, 0.1364, 0.25], ["Ge", "4c", 0, 0.4102, 0.25]], "relaxed_in": "r²SCAN", "starting_structure": "a calculated one from the Materials Project"}, "values": {"replaces": "Ge", "heat_of_solution_from_its_element_eV": -1.33, "chemical_potential_of_the_replaced_atom_for_that_heat_from_its_element_eV": -0.61, "heat_of_solution_at_saturation_eV": 0.88, "change_of_volume_Å3_per_solute_atom": -4.0}, "ground_state": {"method": "r²SCAN", "program": "dft", "energy_above_hull_meV_per_atom": 0, "magnetic_order": "none"}, "notes_on_the_results": {"notes": ["Its heat of solution on Ge is −1.33 eV, counted from black P (space group Cmce; measured enthalpies usually start from red P or else from white P, which lies higher), so dissolving it gives off heat. That is for the growth of the host that favours the solute most, with a chemical potential, counted from the element at 0 K, of −0.61 eV for Ge, in equilibrium with solid Sc₅Ge₄ from the Materials Project. The heat would be 1.33 eV on Sc, in the growth that favours each. So those differences needn't be site preferences. The P prefers the site of Ge to that of Sc by 3.26 eV where the host is grown poorest in Ge, and the site of Ge to that of Sc by 2.05 eV where it is poorest in Sc. At saturation the heat on Ge is 0.88 eV, with chemical potentials, counted from the elements at 0 K, of −1.60 eV for P and 0.00 eV for Ge, in equilibrium with solid ScP from the Materials Project. The higher the heat at saturation, the less dissolves.", "With the P on Ge, relaxing moves the nearest atoms: 2 Ge by 0.07 Å outwards; 7 Sc by 0.06 Å inwards on average. The P ends 0.10 Å off the site, and as nearest neighbours has 7 Sc at 2.65 to 3.06 Å and 2 Ge at 2.75 Å. By the cell's stress and the host's bulk modulus, each atom of P would shrink the crystal by 4.0 Å³, or 21% of a mean atom's volume. This state has no moments, and no run started with one on the solute.", "On Sc the P would change the volume by +5.7 Å³, ends 1.09 Å off the site, and has 1 Ge at 2.22 Å.", "No site between the atoms was calculated. Each cell was relaxed again after the P had been pushed 0.3 Å off its place, so that no symmetry could hold it. That gained no more than 0.02 eV. A lower form may still have been missed. Zero-point motion and the entropy of vibrations are left out."]}, "run_times": {"this_property": ["Choice of a supercell: 2 s on 16 vCPUs (Intel Xeon).", "r²SCAN single point (4 atoms, 1,920 k-points): 49 s on 4 vCPUs (Intel Xeon Platinum 8488C).", "r²SCAN single point, 6 runs: from 19 s (4 atoms, 1,920 k-points) to 1.7 min (48 atoms, 160 k-points) on 16 vCPUs (AMD EPYC), summing to 6.2 min.", "r²SCAN relaxation in a fixed cell, 6 runs (48 atoms, 3×3×3 k-mesh): from 41 s (4 steps) to 99 s (6 steps) on 16 vCPUs (AMD EPYC), summing to 6.0 min.", "Together these used 3.3 vCPU-hours.", "Its runs, timed or not, include those on the perfect crystal, but not any shared ones behind its elements' energies and its competing phases."]}}